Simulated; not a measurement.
{"formula": "In2BP3O12", "space_group": "P6_3/m", "property": "Seebeck coefficient against doping and temperature", "of": {"carriers": "holes"}, "method": {"name": "Boltzmann equation at a constant relaxation time, on r²SCAN's bands with spin–orbit coupling", "program": "The DFT code and BoltzTraP2 26.3.1", "known_error": "In our only tests with gaps over 1 eV in r²SCAN, on three oxides and TiCoSb, whose gaps reach 2.2 eV, it fell short of all 14 measured coefficients, typically by a third."}, "notes": ["BoltzTraP2 interpolated the bands from 33 k-points that symmetry leaves distinct, and misses further points near the edges by about 2 meV.", "Each mass is that of one parabolic band with as many holes and the same conductivity or Seebeck coefficient.", "The values without an axis are for grains of all orientations side by side.", "While one sign of carrier conducts, the coefficient depends on how the relaxation time changes with energy, and not on its length. The second set of values has scattering in proportion to the density of states, which in doped crystals missed measurements by more, nearly always falling short, and sometimes had the wrong sign.", "Doping only moves the Fermi level in the static crystal's bands, which is crude at 10²¹ per cm³. Phonon drag and polarons are left out, and whether the crystal can be so doped or so heated isn't calculated.", "The remaining notes are on the crystal's structure and ground state.", "The gap in r²SCAN is typically 20 to 30% too narrow, by our tests."], "caution": "Some of these results are doubtful; see the notes after them.", "values": {"net_doping_per_cm3": [1e+18, 1e+19, 1e+20, 1e+21], "seebeck_coefficient_microvolt_per_K": {"300 K": [770, 572, 374, 181], "600 K": [842, 644, 446, 249], "900 K": [878, 680, 482, 284]}, "seebeck_coefficient_with_scattering_by_density_of_states_microvolt_per_K": {"300 K": [705, 506, 310, 124], "600 K": [824, 626, 428, 238], "900 K": [894, 695, 497, 304]}, "seebeck_coefficient_by_axis_microvolt_per_K": {"a": {"300 K": [758, 559, 362, 171], "600 K": [852, 654, 456, 261], "900 K": [896, 698, 500, 304]}, "c": {"300 K": [780, 582, 384, 190], "600 K": [834, 636, 437, 238], "900 K": [861, 663, 464, 265]}}, "conductivity_over_relaxation_time_1e18_per_ohm_m_s": {"300 K": [0.0022, 0.022, 0.22, 1.9], "600 K": [0.0012, 0.012, 0.12, 1.1], "900 K": [0.00087, 0.0087, 0.086, 0.83]}, "conductivity_over_relaxation_time_by_axis_1e18_per_ohm_m_s": {"a": {"300 K": [0.0015, 0.015, 0.15, 1.3], "600 K": [0.0008, 0.008, 0.08, 0.74], "900 K": [0.00063, 0.0063, 0.063, 0.61]}, "c": {"300 K": [0.0036, 0.036, 0.36, 3.2], "600 K": [0.0019, 0.019, 0.19, 1.8], "900 K": [0.0013, 0.013, 0.13, 1.3]}}, "fermi_level_below_the_valence_band_top_eV": {"300 K": [-0.18, -0.12, -0.06, 0.01], "600 K": [-0.42, -0.3, -0.18, -0.05], "900 K": [-0.67, -0.49, -0.31, -0.13]}, "conductivity_mass_in_electron_masses": {"300 K": [13, 13, 13, 15], "600 K": [24, 24, 24, 26], "900 K": [33, 33, 33, 34]}, "seebeck_mass_in_electron_masses": {"300 K": [8.5, 8.5, 8.5, 8.2], "600 K": [7.4, 7.4, 7.4, 7.2], "900 K": [6.6, 6.6, 6.6, 6.4]}, "highest_power_factor_over_relaxation_time_1e10_W_per_m_K2_s": {"300 K": 6.3, "600 K": 6.8, "900 K": 6.7}, "doping_at_that_power_factor_per_cm3": {"300 K": 9e+20, "600 K": 1e+21, "900 K": 1e+21}, "seebeck_coefficient_at_that_power_factor_microvolt_per_K": {"300 K": 188, "600 K": 249, "900 K": 284}, "gap_of_these_bands_eV": 4.86}, "structure": {"cell": {"a": 8.205, "c": 7.8}, "sites": [["In", "4f", "1/3", "2/3", 0.0447], ["B", "2a", 0, 0, 0.25], ["P", "6h", 0.3501, 0.0417, 0.25], ["O", "6h", 0.0612, 0.1878, 0.25], ["O", "6h", 0.1244, 0.5131, 0.25], ["O", "12i", 0.1542, 0.735, 0.5866]], "relaxed_in": "r²SCAN", "starting_structure": "a measured one from the Crystallography Open Database"}, "ground_state": {"method": "r²SCAN", "program": "dft", "energy_above_hull_meV_per_atom": 11, "magnetic_order": "none"}, "notes_on_the_results": {"notes": ["The holes are so heavy that they may hop rather than move in bands, which the calculation assumes.", "The bands have a gap of 4.86 eV, against a gap of 4.86 eV without spin–orbit coupling.", "Within 0.3 eV of their top, the valence bands have maxima at Γ (one valley, shared by 2 bands), at K (2 valleys, 0.05 eV lower), at M (one valley, 0.08 eV lower), at H (2 valleys, 0.16 eV lower) and further off at other points. Valleys with a barrier of under 15 meV between them count as one.", "The highest power factor is sought among the dopings of 10¹⁷ to 10²¹ per cm³ that give the coefficient the carriers' own sign, and leave the Fermi level within 0.5 eV of the gap. At 600 and 900 K it is still rising at one of those limits."]}, "run_times": {"this_property": ["r²SCAN+SOC single point with band energies, 3 runs (36 atoms, 3×3×3 k-mesh): from 14 s (bands at 3 k-points) to 38 s (bands at 35 k-points) on 16 vCPUs (AMD EPYC), summing to 76 s.", "BoltzTraP2, band interpolation and Boltzmann transport (36 atoms, 20 bands, 33 irreducible k-points): 6 s on 4 vCPUs (AMD EPYC).", "BoltzTraP2, band interpolation and search for valleys (36 atoms, 20 bands, 33 irreducible k-points): 3 s on 4 vCPUs (AMD EPYC).", "Together these used 21 vCPU-minutes."]}}